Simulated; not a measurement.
{"formula": "La8RuGe2", "space_group": "C2/m", "property": "relaxed structure and formation energy", "method": {"name": "r²SCAN", "program": "dft", "known_error": "On alloys and other crystals with few anions or none in our tests, it missed measured formation enthalpies by 0.05 eV per atom and volumes by 1.5% on average. Its competing phases and elements may have used any of our builds. Put on one zero, their energies agreed within 0.13 meV per atom in nine of ten, but about one magnetic run in fifty ended in another state."}, "notes": ["DFT took every step of the relaxation. No distortion of lower symmetry was looked for, except any that an order of spins or orbitals brings, so the crystal may be unstable against one.", "The hull is built from a list of measured and predicted phases of these elements, in the same method. Most of those were relaxed by a learned potential and then loosely by DFT, which in a few left the potential's cell as it was.", "In our tests the cohesive energies of 22 transition metals missed by 0.4 eV per atom on average, and a compound carries its elements' errors in proportion.", "The states at the Fermi level are averaged over about 0.1 eV.", "A label such as La1 counts that element's sites, in the structure's order.", "The formation energy is relative to double hcp La, hcp Ru and diamond Ge.", "Our list of phases has no other structure of this formula, so none was compared."], "caution": "Some of these results are doubtful; see the notes after them.", "values": {"formation_energy_eV_per_atom": -0.437, "energy_above_hull_meV_per_atom": 94, "cohesive_energy_eV_per_atom": 4.57, "band_gap_eV": 0.0, "states_at_fermi_level_per_eV_per_atom": 0.92, "unenhanced_sommerfeld_coefficient_mJ_per_K2_per_mol_of_atoms": 2.17, "density_g_per_cm3": 6.53, "volume_Å3_per_atom": 31.39, "magnetic_order": "antiferromagnetic", "kind_of_order_is_decided_in_this_method": false, "net_moment_μB_per_formula_unit": 0.0, "dimensions_of_bonding": 3, "is_polar": false, "nearest_neighbours_Å": {"La–Ru": 2.86, "La–Ge": 3.15}, "neighbours": {"La1": "2 Ge at 3.23 Å and 8 La at 3.49 to 3.81 Å", "La2": "1 Ru at 2.89 Å, 3 Ge (2 at 3.21 and 1 at 3.55 Å) and 4 La (2 at 3.73 and 2 at 3.83 Å)", "La3": "3 Ge (2 at 3.15 and 1 at 3.37 Å) and 7 La at 3.44 to 3.73 Å", "La4": "2 Ru at 2.86 Å (103° apart), 1 Ge at 3.31 Å and 7 La at 3.55 to 3.83 Å", "Ru": "6 La (4 at 2.86 and 2 at 2.89 Å) [octahedron, angles 77 to 103°]", "Ge": "9 La at 3.15 to 3.55 Å"}, "lowest_mixture_of_other_formulas": [{"formula": "La7Ge3", "space_group": "P6_3mc", "share_of_atoms": 0.496, "formation_energy_eV_per_atom": -0.696, "structure_is_from": "Alexandria"}, {"formula": "La4Ru", "space_group": "I4_1/amd", "share_of_atoms": 0.372, "formation_energy_eV_per_atom": -0.244, "structure_is_from": "Alexandria"}, {"formula": "La5RuGe2", "space_group": "Pnma", "share_of_atoms": 0.132, "formation_energy_eV_per_atom": -0.726, "structure_is_by_analogy": true}], "energy_above_that_mixture_meV_per_atom": 94, "lower_form_from_a_second_start": {"space_group": "C2/m", "cell": {"a": 21.925, "b": 4.265, "c": 7.891, "beta": 85.42}, "sites": [["La", "4i", 0.099, 0, 0.4457], ["La", "4i", 0.1321, 0, -0.0393], ["La", "4i", 0.2637, 0, 0.6998], ["La", "4i", 0.4912, 0, 0.2289], ["Ru", "2a", 0, 0, 0], ["Ge", "4i", 0.3393, 0, 0.3414]]}}, "structure": {"cell": {"a": 18.679, "b": 4.497, "c": 8.302, "beta": 98}, "sites": [["La", "4i", 0.0935, 0, 0.5021], ["La", "4i", 0.155, 0, 0.0015], ["La", "4i", 0.2836, 0, 0.6485], ["La", "4i", 0.4947, 0, 0.2119], ["Ru", "2a", 0, 0, 0], ["Ge", "4i", 0.3225, 0, 0.2636]], "relaxed_in": "r²SCAN", "before_relaxation": {"source": "a calculated one from the Alexandria database", "space_group": "C2/m", "cell": {"a": 18.879, "b": 4.67, "c": 7.796, "beta": 98.87}, "sites": [["La", "4i", 0.0963, 0, 0.5002], ["La", "4i", 0.1514, 0, 0.0084], ["La", "4i", 0.2843, 0, 0.6513], ["La", "4i", 0.492, 0, 0.219], ["Ru", "2a", 0, 0, 0], ["Ge", "4i", 0.3196, 0, 0.2541]]}}, "notes_on_the_results": {"notes": ["A second start reached a lower form with another magnetic state, so the kind of order isn't decided.", "Started from a learned potential's guess instead, DFT relaxes the crystal into another form, with space group C2/m and 33.43 Å³ per atom, which is 25 meV per atom lower, and which the energy above the hull doesn't count. That form is ferromagnetic, with moments of up to 0.14 μB within atomic spheres.", "Neighbours in that form: La1 has 2 Ge at 3.09 Å (87° apart) and 7 La at 3.70 to 3.84 Å. La2 has 1 Ru at 2.89 Å, 2 Ge at 3.22 Å and 4 La (1 at 3.41 and 3 at 3.84 Å). La3 has 3 Ge (2 at 3.14 and 1 at 3.16 Å) and 5 La (1 at 3.41, 2 at 3.79 and 2 at 3.89 Å). La4 has 2 Ru at 2.79 Å (100° apart), 1 Ge at 3.38 Å and 7 La at 3.60 to 3.84 Å. Ru has 6 La (4 at 2.79 and 2 at 2.89 Å) [octahedron, angles 80 to 100°]. Ge has 8 La at 3.09 to 3.38 Å.", "The other values and the later notes are of the crystal, and not of that form.", "The magnetic order is undecided, since the lowest states are too close to rank with confidence. DFT often gives a metal weak moments that the real one lacks, so this one's may not be real."]}, "run_times": {"relaxation_and_ground_state": ["The learned potential PET-MAD, first guess at the structure, which DFT may not use (11 atoms): 11 s on 4 vCPUs (AMD EPYC).", "r²SCAN single point, 4 runs (11 atoms): from 12 s (135 k-points, light settings) to 53 s (30 k-points, spin-polarised) on 4 vCPUs, summing to 2.0 min.", "r²SCAN single point, 33 runs: from 19 s (11 atoms, 288 k-points) to 7.7 min (44 atoms, 36 k-points, spin-polarised, light settings) on 16 vCPUs, summing to 47 min.", "r²SCAN relaxation, 6 runs: from 19 s (11 atoms, 135 k-points, 5 steps) to 4.0 min (22 atoms, 70 k-points, spin-polarised, 8 steps) on 16 vCPUs, summing to 9.2 min.", "r²SCAN single point with band energies (22 atoms, 144 k-points, bands at 131 k-points, spin-polarised): 4.9 min on 16 vCPUs (AMD EPYC).", "Together these used 16 vCPU-hours."]}}